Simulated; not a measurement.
{"material": "Au(111) on GaN(11−20) (wurtzite structure)", "family": "metal films on covalent crystals", "design": {"metal": "Au(111)", "substrate": "GaN(11-20)"}, "interface": "Au(111) on GaN(11−20) (wurtzite structure)", "metal_structure": "fcc", "model": "A clean film on a clean face, at 0 K. It is strained to a common cell with at least six of its atoms to a layer, and never to a smaller one or a multiple of that, even where the two lattices match, so it usually meets the face at many different sites. The work of adhesion is the work to part them, or twice the metal's surface energy if that is less. The contact angle follows from it by the Young–Dupré equation.", "method": "r²SCAN+rVV10 with PAW at 450 eV, in the DFT code. The learned potential PET-MAD searched for the face's reconstruction and the film's placing, and DFT relaxed the lowest that it found, with the ceramic's lower half held and the film's outer layers rigid. There is no dipole correction. Each material's crystal and surface energy, and an insulator's band edges, were calculated once beforehand, and aren't among this design's timed runs.", "check_against_measurements": {"summary": "This method failed its check. The work of adhesion was compared with published wetting, mostly read at second hand. Nearly all is of liquid drops, whose works were divided by 0.78, the median ratio of the liquids' measured tensions to the calculated surface energies. On 27 pairs, changes were 0.65 J/m² off, where 0.45 was allowed and predicting none gives 0.61, and the values were 0.7 J/m² too high on average, perhaps because the measured faces were oxidised. Changes of metal on one crystal were 0.44 off, against 0.70, and changes of crystal 0.92, against 0.36. The angle was not scored, and the height and the barrier are unchecked. Only six of the listed crystals were compared, and no film of Sb, Bi or a compound.", "properties": {}}, "caution": "Some of these results are doubtful; see the notes after them.", "work_of_adhesion_J_per_m2": 1.4, "work_to_part_J_per_m2": 1.4, "work_to_part_before_sides_relax_J_per_m2": 2.09, "work_to_part_by_PET_MAD_J_per_m2": 0.81, "given_back_as_sides_relax_J_per_m2": {"film": 0.36, "ceramic": 0.33}, "contact_angle_degrees": 82, "metal_surface_energy_J_per_m2": 1.22, "ceramic_surface_energy_mean_of_both_faces_J_per_m2": 2.18, "first_layer_above_highest_ceramic_atom_angstrom": 2.15, "first_layer_to_nearest_ceramic_atom": {"Au–Ga": {"least_angstrom": 2.5, "mean_angstrom": 2.77, "film_atoms": 15, "film_atoms_near_the_least": 9, "near_means_within_angstrom": 0.35}, "Au–N": {"least_angstrom": 2.22, "mean_angstrom": 2.71, "film_atoms": 15, "film_atoms_near_the_least": 8, "near_means_within_angstrom": 0.35}}, "in_the_top_angstrom_of_a_cell_of_the_bare_face": "2 N and 2 Ga", "area_angstrom2": 113.8, "film_principal_strains": [0.0588, -0.0154], "angle_as_laid_between_film_shortest_in_plane_bond_and_face_shortest_repeat_degrees": 14.9, "k_mesh": [3, 3, 1], "electron_barrier_with_HSE06_edges_eV": 1.4, "ceramic_HSE06_gap_on_its_mesh_eV": 3.25, "barrier_range_over_the_middle_atoms_eV": 0.11, "barrier_definition": "The bulk's HSE06 conduction edge, lined up on the electrostatic potential at the slab's middle atoms, less the slab's r²SCAN+rVV10 Fermi level. The range is the span of those atoms' line-ups. That span is between single sites of a thin, relaxed slab, and isn't the mean's error. In 173 test designs the innermost atoms alone moved the mean by at most about 0.25 eV.", "bulk_HSE06_and_r2SCAN_edges_seconds_on_16_CPUs": 12, "structure_relaxed_by_PET_MAD": {"cell_angstrom": [[0.0, 10.345, 0.0], [-11.003, 0.0, 0.0], [0.0, 0.0, 28.375]], "elements": ["Ga", "Ga", "Ga", "Ga", "Ga", "Ga", "Ga", "Ga", "N", "N", "N", "N", "N", "N", "N", "N", "Ga", "Ga", "Ga", "Ga", "N", "N", "N", "N", "Ga", "Ga", "Ga", "Ga", "N", "N", "N", "N", "Ga", "Ga", "Ga", "Ga", "Ga", "Ga", "Ga", "Ga", "N", "N", "N", "N", "N", "N", "N", "N", "Ga", "Ga", "Ga", "Ga", "Ga", "Ga", "Ga", "Ga", "N", "N", "N", "N", "N", "N", "N", "N", "Ga", "Ga", "Ga", "Ga", "Ga", "Ga", "Ga", "Ga", "N", "N", "N", "N", "N", "N", "N", "N", "Ga", "Ga", "Ga", "Ga", "N", "N", "N", "N", "Ga", "Ga", "Ga", "Ga", "N", "N", "N", "N", "Au", "Au", "Au", "Au", "Au", "Au", "Au", "Au", "Au", "Au", "Au", "Au", "Au", "Au", "Au", "Au", "Au", "Au", "Au", "Au", "Au", "Au", "Au", "Au", "Au", "Au", "Au", "Au", "Au", "Au", "Au", "Au", "Au", "Au", "Au", "Au", "Au", "Au", "Au", "Au", "Au", "Au", "Au", "Au", "Au", "Au", "Au", "Au", "Au", "Au", "Au", "Au", "Au", "Au", "Au", "Au", "Au", "Au", "Au", "Au"], "positions_angstrom": [[-3.49, 5.05, 5.707], [-8.991, 5.05, 5.707], [-3.49, 10.222, 5.707], [-8.991, 10.222, 5.707], [-2.012, 2.463, 5.707], [-7.513, 2.463, 5.707], [-2.012, 7.636, 5.707], [-7.513, 7.636, 5.707], [-3.68, 3.239, 5.5], [-9.181, 3.239, 5.5], [-3.68, 8.412, 5.5], [-9.181, 8.412, 5.5], [-1.822, 0.653, 5.5], [-7.324, 0.653, 5.5], [-1.822, 5.825, 5.5], [-7.324, 5.825, 5.5], [-4.595, 2.587, 7.051], [-10.097, 2.587, 7.051], [-4.595, 7.76, 7.051], [-10.097, 7.76, 7.051], [-4.59, 0.642, 7.08], [-10.091, 0.642, 7.08], [-4.59, 5.815, 7.08], [-10.091, 5.815, 7.08], [-0.906, 5.174, 7.051], [-6.408, 5.174, 7.051], [-0.906, 0.001, 7.051], [-6.408, 0.001, 7.051], [-0.912, 3.228, 7.08], [-6.413, 3.228, 7.08], [-0.912, 8.401, 7.08], [-6.413, 8.401, 7.08], [-3.668, 5.164, 8.689], [-9.169, 5.164, 8.689], [-3.668, 10.337, 8.689], [-9.169, 10.337, 8.689], [-1.834, 2.578, 8.689], [-7.335, 2.578, 8.689], [-1.834, 7.751, 8.689], [-7.335, 7.751, 8.689], [-3.668, 3.215, 8.689], [-9.169, 3.215, 8.689], [-3.668, 8.388, 8.689], [-9.169, 8.388, 8.689], [-1.834, 0.629, 8.689], [-7.335, 0.629, 8.689], [-1.834, 5.802, 8.689], [-7.335, 5.802, 8.689], [-0.908, 5.166, 10.272], [-6.415, 5.172, 10.277], [-0.921, 10.337, 10.275], [-6.42, 10.336, 10.274], [-4.583, 2.575, 10.276], [-10.096, 2.576, 10.268], [-4.587, 7.757, 10.272], [-10.088, 7.757, 10.273], [-0.925, 3.216, 10.278], [-6.416, 3.221, 10.268], [-0.924, 8.385, 10.283], [-6.426, 8.385, 10.287], [-4.584, 0.626, 10.283], [-10.087, 0.626, 10.281], [-4.58, 5.806, 10.268], [-10.078, 5.806, 10.278], [-3.651, 5.156, 11.851], [-9.156, 5.172, 11.877], [-3.67, -0.001, 11.897], [-9.166, -0.002, 11.889], [-1.833, 2.58, 11.887], [-7.35, 2.582, 11.846], [-1.849, 7.742, 11.882], [-7.348, 7.757, 11.896], [-3.671, 3.218, 11.89], [-9.171, 3.233, 11.859], [-3.664, 8.401, 11.877], [-9.165, 8.403, 11.88], [-1.852, 0.639, 11.874], [-7.352, 0.643, 11.872], [-1.825, 5.8, 11.882], [-7.333, 5.816, 11.894], [-4.633, 2.567, 13.452], [-10.085, 2.574, 13.429], [-4.64, 7.749, 13.397], [-10.12, 7.741, 13.412], [-4.614, 0.661, 13.438], [-10.132, 0.675, 13.405], [-4.597, 5.836, 13.375], [-10.074, 5.829, 13.434], [-0.878, 5.144, 13.44], [-6.382, 5.15, 13.435], [-0.9, 10.324, 13.407], [-6.398, 10.342, 13.419], [-0.879, 3.222, 13.454], [-6.453, 3.244, 13.413], [-0.908, 8.412, 13.414], [-6.421, 8.434, 13.438], [-14.248, 15.769, 15.098], [-13.329, 13.092, 15.085], [-12.451, 20.907, 15.862], [-12.43, 18.145, 15.516], [-17.118, 15.914, 16.0], [-15.898, 13.422, 16.037], [-15.165, 10.736, 15.692], [-15.115, 18.354, 15.851], [-19.93, 15.912, 15.403], [-18.954, 13.366, 15.068], [-17.975, 10.944, 15.838], [-17.962, 18.51, 15.625], [-11.713, 15.478, 16.015], [-20.701, 11.008, 15.599], [-20.679, 18.564, 15.867], [-13.292, 17.111, 17.995], [-12.576, 14.295, 18.255], [-11.629, 11.705, 18.19], [-11.179, 19.215, 18.145], [-16.323, 17.706, 18.221], [-15.448, 15.05, 18.215], [-14.588, 12.221, 18.151], [-14.027, 19.846, 18.124], [-19.097, 18.435, 18.162], [-18.768, 15.506, 18.093], [-17.756, 12.901, 18.134], [-16.867, 20.5, 18.204], [-21.375, 16.445, 18.21], [-20.804, 13.586, 17.045], [-19.878, 10.921, 18.162], [-12.75, 18.707, 20.508], [-12.016, 15.948, 20.508], [-11.283, 13.189, 20.508], [-10.549, 10.43, 20.508], [-15.684, 19.396, 20.508], [-14.95, 16.638, 20.508], [-14.217, 13.879, 20.508], [-13.483, 11.12, 20.508], [-18.618, 20.086, 20.508], [-17.884, 17.327, 20.508], [-17.151, 14.569, 20.508], [-16.417, 11.81, 20.508], [-20.818, 18.017, 20.508], [-20.085, 15.258, 20.508], [-19.351, 12.5, 20.508], [-13.728, 15.488, 22.875], [-12.994, 12.73, 22.875], [-12.261, 20.316, 22.875], [-11.527, 17.557, 22.875], [-16.662, 16.178, 22.875], [-15.928, 13.419, 22.875], [-15.195, 10.66, 22.875], [-14.461, 18.247, 22.875], [-19.596, 16.868, 22.875], [-18.862, 14.109, 22.875], [-18.129, 11.35, 22.875], [-17.395, 18.937, 22.875], [-10.794, 14.799, 22.875], [-21.063, 12.04, 22.875], [-20.329, 19.626, 22.875]]}, "structure_relaxed_by_DFT": {"cell_angstrom": [[0.0, 10.345, 0.0], [-11.003, 0.0, 0.0], [0.0, 0.0, 28.375]], "elements": ["Ga", "Ga", "Ga", "Ga", "Ga", "Ga", "Ga", "Ga", "N", "N", "N", "N", "N", "N", "N", "N", "Ga", "Ga", "Ga", "Ga", "N", "N", "N", "N", "Ga", "Ga", "Ga", "Ga", "N", "N", "N", "N", "Ga", "Ga", "Ga", "Ga", "Ga", "Ga", "Ga", "Ga", "N", "N", "N", "N", "N", "N", "N", "N", "Ga", "Ga", "Ga", "Ga", "Ga", "Ga", "Ga", "Ga", "N", "N", "N", "N", "N", "N", "N", "N", "Ga", "Ga", "Ga", "Ga", "Ga", "Ga", "Ga", "Ga", "N", "N", "N", "N", "N", "N", "N", "N", "Ga", "Ga", "Ga", "Ga", "N", "N", "N", "N", "Ga", "Ga", "Ga", "Ga", "N", "N", "N", "N", "Au", "Au", "Au", "Au", "Au", "Au", "Au", "Au", "Au", "Au", "Au", "Au", "Au", "Au", "Au", "Au", "Au", "Au", "Au", "Au", "Au", "Au", "Au", "Au", "Au", "Au", "Au", "Au", "Au", "Au", "Au", "Au", "Au", "Au", "Au", "Au", "Au", "Au", "Au", "Au", "Au", "Au", "Au", "Au", "Au", "Au", "Au", "Au", "Au", "Au", "Au", "Au", "Au", "Au", "Au", "Au", "Au", "Au", "Au", "Au"], "positions_angstrom": [[-3.49, 5.05, 5.707], [-8.991, 5.05, 5.707], [-3.49, 10.222, 5.707], [-8.991, 10.222, 5.707], [-2.012, 2.463, 5.707], [-7.513, 2.463, 5.707], [-2.012, 7.636, 5.707], [-7.513, 7.636, 5.707], [-3.68, 3.239, 5.5], [-9.181, 3.239, 5.5], [-3.68, 8.412, 5.5], [-9.181, 8.412, 5.5], [-1.822, 0.653, 5.5], [-7.324, 0.653, 5.5], [-1.822, 5.825, 5.5], [-7.324, 5.825, 5.5], [-4.595, 2.587, 7.051], [-10.097, 2.587, 7.051], [-4.595, 7.76, 7.051], [-10.097, 7.76, 7.051], [-4.59, 0.642, 7.08], [-10.091, 0.642, 7.08], [-4.59, 5.815, 7.08], [-10.091, 5.815, 7.08], [-0.906, 5.174, 7.051], [-6.408, 5.174, 7.051], [-0.906, 0.001, 7.051], [-6.408, 0.001, 7.051], [-0.912, 3.228, 7.08], [-6.413, 3.228, 7.08], [-0.912, 8.401, 7.08], [-6.413, 8.401, 7.08], [-3.668, 5.164, 8.689], [-9.169, 5.164, 8.689], [-3.668, 10.337, 8.689], [-9.169, 10.337, 8.689], [-1.834, 2.578, 8.689], [-7.335, 2.578, 8.689], [-1.834, 7.751, 8.689], [-7.335, 7.751, 8.689], [-3.668, 3.215, 8.689], [-9.169, 3.215, 8.689], [-3.668, 8.388, 8.689], [-9.169, 8.388, 8.689], [-1.834, 0.629, 8.689], [-7.335, 0.629, 8.689], [-1.834, 5.802, 8.689], [-7.335, 5.802, 8.689], [-0.911, 5.163, 10.27], [-6.416, 5.169, 10.275], [-0.922, 10.335, 10.274], [-6.421, 10.334, 10.273], [-4.581, 2.573, 10.275], [-10.094, 2.573, 10.268], [-4.588, 7.753, 10.269], [-10.089, 7.754, 10.271], [-0.921, 3.216, 10.269], [-6.411, 3.221, 10.256], [-0.921, 8.386, 10.272], [-6.422, 8.386, 10.275], [-4.588, 0.626, 10.272], [-10.091, 0.625, 10.272], [-4.584, 5.806, 10.257], [-10.084, 5.807, 10.265], [-3.656, 5.15, 11.844], [-9.16, 5.164, 11.863], [-3.672, -0.006, 11.886], [-9.17, -0.006, 11.882], [-1.827, 2.578, 11.882], [-7.345, 2.579, 11.839], [-1.849, 7.736, 11.869], [-7.349, 7.75, 11.881], [-3.663, 3.216, 11.878], [-9.166, 3.229, 11.848], [-3.659, 8.4, 11.865], [-9.162, 8.403, 11.868], [-1.857, 0.64, 11.863], [-7.359, 0.644, 11.86], [-1.832, 5.798, 11.87], [-7.342, 5.813, 11.878], [-4.624, 2.563, 13.443], [-10.074, 2.58, 13.436], [-4.639, 7.741, 13.382], [-10.12, 7.732, 13.394], [-4.633, 0.666, 13.387], [-10.149, 0.685, 13.366], [-4.619, 5.843, 13.33], [-10.09, 5.836, 13.384], [-0.884, 5.144, 13.43], [-6.395, 5.147, 13.428], [-0.903, 10.32, 13.395], [-6.403, 10.336, 13.402], [-0.864, 3.232, 13.419], [-6.435, 3.251, 13.374], [-0.893, 8.419, 13.366], [-6.407, 8.439, 13.387], [-14.303, 15.768, 15.106], [-13.32, 13.126, 15.08], [-12.515, 20.92, 15.814], [-12.405, 18.173, 15.467], [-17.116, 15.92, 15.97], [-15.918, 13.414, 15.98], [-15.224, 10.745, 15.631], [-15.088, 18.371, 15.808], [-19.924, 15.944, 15.348], [-18.959, 13.393, 15.042], [-18.034, 10.944, 15.785], [-17.942, 18.509, 15.558], [-11.735, 15.534, 15.952], [-20.753, 11.032, 15.55], [-20.662, 18.599, 15.824], [-13.319, 17.1, 17.923], [-12.586, 14.292, 18.148], [-11.61, 11.723, 18.082], [-11.207, 19.253, 18.036], [-16.337, 17.702, 18.12], [-15.432, 15.062, 18.108], [-14.569, 12.21, 18.048], [-14.034, 19.832, 18.037], [-19.087, 18.437, 18.081], [-18.818, 15.47, 18.004], [-17.732, 12.904, 18.035], [-16.859, 20.495, 18.089], [-21.379, 16.512, 18.09], [-20.886, 13.613, 16.94], [-19.869, 10.933, 18.085], [-12.743, 18.703, 20.358], [-12.01, 15.944, 20.358], [-11.276, 13.185, 20.358], [-10.543, 10.426, 20.358], [-15.677, 19.392, 20.358], [-14.944, 16.634, 20.358], [-14.21, 13.875, 20.358], [-13.477, 11.116, 20.358], [-18.612, 20.082, 20.358], [-17.878, 17.323, 20.358], [-17.144, 14.564, 20.358], [-16.411, 11.806, 20.358], [-20.812, 18.013, 20.358], [-20.078, 15.254, 20.358], [-19.345, 12.495, 20.358], [-13.721, 15.484, 22.726], [-12.988, 12.725, 22.726], [-12.254, 20.312, 22.726], [-11.521, 17.553, 22.726], [-16.655, 16.174, 22.726], [-15.922, 13.415, 22.726], [-15.188, 10.656, 22.726], [-14.455, 18.243, 22.726], [-19.59, 16.864, 22.726], [-18.856, 14.105, 22.726], [-18.122, 11.346, 22.726], [-17.389, 18.933, 22.726], [-10.787, 14.794, 22.726], [-21.057, 12.036, 22.726], [-20.323, 19.622, 22.726]]}, "notes_on_the_results": {"warnings": ["The first layer's atoms have moved sideways against one another by 0.7 Å in rms, so that layer has turned or rearranged under the rest of the film, and the results are for that structure. In PET-MAD this placing takes 0.81 J/m² to part, against a median of 0.75 for all 16."]}, "run_times": ["search of a film's placings with PET-MAD (156 atoms): 126 s on 16 vCPUs (Intel Xeon).", "r²SCAN+rVV10 relaxation of a slab, 5 runs (60 to 156 atoms): 113 to 2,113 s each on 16 vCPUs (AMD EPYC, Intel Xeon).", "r²SCAN+rVV10 levels of a slab (156 atoms): 247 s on 16 vCPUs (Intel Xeon)."]}